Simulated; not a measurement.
{"formula": "CuCrP2S6", "space_group": "P2_1/c", "property": "refractive index and optical absorption", "method": {"name": "r²SCAN+rVV10 by independent particles, moved to HSE06's gap, without excitons, local fields, phonons or spin–orbit coupling", "program": "dft", "known_error": "We have no test on magnets, and in our tests on 54 other crystals with direct gaps over 1.2 eV, it missed the refractive index measured below the gap by 3% on average."}, "notes": ["In a magnet one shift for all transitions is crude, and those within an ion's own shell, which colour many such crystals, are missing. Local fields would lower the index and the absorption most for light polarised perpendicular to its layers. In our tests on four layered semiconductors, that index less the one within the layers was 0.2 to 0.6 too high, so a large birefringence may be half the real one, and a small one many times too small or of the wrong sign.", "HSE06 can open a false gap in a magnetic chalcogenide, pnictide or intermetallic compound of V, Cr, Fe, Co or Ni that is really a metal, or make a real gap far too wide: in one of our tests three times the measured one.", "The onsets share the error of HSE06's gap. In our tests on 44 magnetic insulators of 3d metals, HSE06 missed the measured gap, mostly an edge of absorption, by 0.7 eV on average, and was usually too wide.", "Coordinates of k are in the reciprocal axes of the conventional cell.", "The remaining notes are on the crystal's structure and ground state.", "A measured crystal that otherwise matches it is reported with a distortion to a lower symmetry, which the calculated one lacks.", "Without a U, the gap in r²SCAN+rVV10 of a compound with moments on an open d shell can be several times too narrow.", "r²SCAN+rVV10 can choose the wrong magnetic order, or give one to a crystal that really has none."], "caution": "The crystal's structure or ground state is in some doubt; see the notes after the results.", "structure": {"cell": {"a": 5.936, "b": 10.295, "c": 13.448, "beta": 106.62}, "sites": [["Cu", "4e", 0.179, 0.2517, 0.1394], ["Cr", "4e", 0.2514, 0.585, 0.2492], ["P", "4e", 0.2057, 0.5859, 0.6678], ["P", "4e", 0.3115, 0.5787, 0.836], ["S", "4e", -0.0033, 0.0605, 0.6223], ["S", "4e", 0.0224, 0.571, 0.3744], ["S", "4e", 0.0228, 0.7476, 0.1299], ["S", "4e", 0.4667, 0.7417, 0.3802], ["S", "4e", 0.4857, 0.5806, 0.1266], ["S", "4e", 0.4903, 0.072, 0.8695]], "relaxed_in": "r²SCAN+rVV10", "starting_structure": "a calculated one from the Materials Project"}, "values": {"refractive_index_at_long_wavelengths": 2.67, "electronic_permittivity": 7.13, "refractive_index_at_589_nm": 2.96, "refractive_index_at_589_nm_by_polarisation": {"perpendicular to the ab plane": 2.56, "along b": 3.13, "along a": 3.15}, "birefringence_at_long_wavelengths": 0.438, "birefringence_at_589_nm": 0.585, "abbe_number": null, "onset_of_direct_absorption_at_1_per_μm_eV": 2.37, "onset_above_band_gap_eV": 0.06, "onset_of_direct_absorption_at_10_per_μm_eV": 2.65, "direct_absorption_at_589_nm_per_μm": 0, "efficiency_of_an_ideal_solar_cell_0.5_μm_thick_by_direct_absorption_percent": 14.6}, "ground_state": {"method": "r²SCAN+rVV10", "program": "dft", "energy_above_hull_meV_per_atom": 0, "magnetic_order": "antiferromagnetic", "kind_of_order_is_decided_in_this_method": false}, "notes_on_the_results": {"notes": ["Every transition is moved up by 0.83 eV, which makes the least direct gap 2.32 eV, as in HSE06. That is also its band gap, to within 0.02 eV.", "The transition across r²SCAN+rVV10's least direct gap, at a point near k = (0.33, 0, 0.27), is weak: its Kane energy 2|p|²/m is 0.03 eV, as a mean over polarisations. The first transition at that point whose mean Kane energy is 1 eV or more lies 1.59 eV higher.", "Some polarisation reaches 1 per μm at 2.33 eV, and at 2.46 eV all of them do, a spread of 0.13 eV. The first polarisation lies at 53° from a and the last along a, 55° apart.", "Up to 9 eV, the mean ε₂, smoothed by 0.1 eV, has a peak of 8.3 at 4.9 eV.", "The mean index rises by 0.4364 from 656 to 486 nm, for an Abbe number of 4.5, which doesn't count, since the crystal absorbs at or near those wavelengths.", "Sunlight (AM1.5G) offers 8.8 mA/cm² above the band gap of 2.31 eV, of which a film 500 nm thick on a mirror, with no reflection at its front, absorbs 7.9. With only the radiative loss of a perfect absorber with that gap, a film's efficiency would be 14.6%.", "The remaining notes are on the crystal's structure and ground state.", "The magnetic order is undecided, since the lowest states are too close to rank with confidence.", "The gap depends on the order: in r²SCAN+rVV10 and on the same k-points, another state, with a net moment of 3.0 μB per formula unit, has a gap that is 0.08 eV narrower."]}, "run_times": {"this_property": ["HSE06 single point with band energies (40 atoms, 12 k-points, bands at 8 k-points, spin-polarised): 2.3 min on 32 vCPUs (AMD EPYC).", "r²SCAN+rVV10 single point with independent-particle optics (40 atoms, 48 k-points, 329 bands, k·p interpolation between the k-points, spin-polarised): 4.0 min on 16 vCPUs (AMD EPYC).", "r²SCAN+rVV10 single point with independent-particle optics (40 atoms, 48 k-points, 1 k-point for the optics, 75 empty bands, spin-polarised): 3.5 min on 16 vCPUs (AMD EPYC).", "Together these used 3.2 vCPU-hours."]}}